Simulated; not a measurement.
{"formula": "Y4FeGa", "space_group": "P-1", "property": "electric field gradients and quadrupole couplings", "method": {"name": "r²SCAN", "program": "dft", "known_error": "In our tests on 74 crystals, none a known magnet or with a U, 83 quadrupole couplings lay typically 10% from the measured ones, but small ones can be far off, and in four salts with nearly degenerate d orbitals Fe's Mössbauer splittings were mostly 1.6 to 3 times too large."}, "notes": ["The gradients are for atoms at rest. Vzz is the tensor's principal value of largest size. A coupling is the size of eQVzz/h, for the isotope's tabulated quadrupole moment Q (Stone, IAEA, INDC(NDS)-0833, 2021). A site's number counts its element's sites in the structure's order.", "The gradients are those of the magnetic state, whose order, uneven filling of the orbitals or slight distortion can give a site a gradient or an asymmetry that the structure's symmetry forbids. Where it makes a site's atoms differ, the largest is given. An NQR line leaves out the hyperfine field of that order, which would split it.", "The remaining notes are on the crystal's structure and ground state.", "r²SCAN puts the magnetic metals Cr, Fe and Co too low in energy beside many of their compounds, so one that has been made can seem unstable, most of all where that element is among its competing phases.", "r²SCAN can give a metal moments that are too large, or that the real one lacks, and can choose the wrong order."], "caution": "Some of these results are doubtful; see the notes after them.", "structure": {"cell": {"a": 6.083, "b": 7.472, "c": 7.879, "alpha": 112.68, "beta": 101.65, "gamma": 96.79}, "sites": [["Y", "2i", 0.0254, 0.2698, 0.4358], ["Y", "2i", 0.0962, 0.2239, 0.8594], ["Y", "2i", 0.4077, 0.6138, 0.2798], ["Y", "2i", 0.4382, 0.0754, 0.2088], ["Fe", "2i", 0.2974, 0.9987, 0.4965], ["Ga", "2i", 0.2387, 0.638, 0.8851]], "relaxed_in": "r²SCAN", "starting_structure": "a calculated one from the Alexandria database"}, "values": {"sites": {"Y1": {"Vzz_1e21_V_per_m2": 5.19, "asymmetry": 0.3}, "Y2": {"Vzz_1e21_V_per_m2": -4.76, "asymmetry": 0.39}, "Y3": {"Vzz_1e21_V_per_m2": -3.11, "asymmetry": 0.67}, "Y4": {"Vzz_1e21_V_per_m2": -4.17, "asymmetry": 0.61}, "Fe": {"Vzz_1e21_V_per_m2": -1.52, "asymmetry": 0.91}, "Ga": {"Vzz_1e21_V_per_m2": 6.5, "asymmetry": 0.17, "Vzz_axis": "at 88° to its shortest bond (to Y)", "isotope": "69Ga", "quadrupole_coupling_size_MHz": 26.9, "highest_NQR_line_MHz": 13.5}}}, "ground_state": {"method": "r²SCAN", "program": "dft", "energy_above_hull_meV_per_atom": 110, "magnetic_order": "antiferromagnetic"}, "notes_on_the_results": {"notes": ["By Löwdin's projections, Ga's p orbital along the axis of Vzz holds 0.85 electrons, and the two across it 0.95 each on average. These counts move charge from anions to cations, so they compare only between sites with like neighbours, and to about 0.03 electron. In our tests an imbalance of under 0.2 electron followed the gradient poorly.", "At Y1, Y2, Y3, Y4 and Fe, a coarser mesh of k-points may change the gradient by up to a quarter, or by 0.04 × 10²¹ V/m² where it is small.", "Where the asymmetry is near 1, Vzz's sign and axis say little.", "The remaining notes are on the crystal's structure and ground state.", "The crystal's relaxation began in space group C2/c with 12 atoms in the primitive cell, and didn't keep that symmetry."]}, "run_times": {"this_property": ["r²SCAN single point with electric field gradients, 2 runs (24 atoms, spin-polarised): 5.1 min (144 k-points) and 14 min (308 k-points) on 16 vCPUs (AMD EPYC).", "r²SCAN single point (24 atoms, 144 k-points, spin-polarised): 5.2 min on 16 vCPUs (AMD EPYC).", "Together these used 6.4 vCPU-hours."]}}